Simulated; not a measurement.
{"formula": "RbYBe2Br8", "space_group": "R-3", "property": "band gap", "method": {"name": "HSE06, without phonons or spin–orbit coupling, but for the values that name the coupling", "program": "dft"}, "notes": ["HSE06's band edges were sought on its k-mesh, at points where the ground state's bands lie at or near their edges, and where its own levels pointed to a narrower gap. So a place that symmetry doesn't fix is usually taken from those bands, and is only rough.", "Coordinates of k are in the reciprocal axes of the conventional cell."], "structure": {"cell": {"a": 6.513, "c": 28.314}, "sites": [["Rb", "3a", 0, 0, 0], ["Y", "3b", 0, 0, 0.5], ["Be", "6c", 0, 0, 0.2522], ["Br", "6c", 0, 0, 0.3259], ["Br", "18f", 0.0108, 0.3261, 0.7753]], "relaxed_in": "r²SCAN+rVV10", "starting_structure": "a calculated one from the Alexandria database"}, "values": {"band_gap_eV": 4.32, "gap_type": "indirect", "valence_top_at": "near k = (0.66, −0.35, 0.67)", "conduction_bottom_at": "zone-boundary point k = (0, 0.5, 1)", "least_direct_gap_eV": 4.36, "least_direct_gap_at": "near k = (0.3, 0.35, 0.24)", "band_gap_with_spin_orbit_eV": 4.3}, "ground_state": {"method": "r²SCAN+rVV10", "program": "dft", "energy_above_hull_meV_per_atom": 33, "band_gap_eV": 3.55, "magnetic_order": "none"}, "notes_on_the_results": {"notes": ["The gap with spin–orbit coupling is HSE06's, less the 0.02 eV that the coupling takes from the gap in r²SCAN on this structure."], "on_the_method": {"known_error": "In our tests on ten ionic halides to which it gave 4 to 6 eV, HSE06 was 1.1 to 2.6 eV narrower than the measured band gap."}}, "run_times": {"this_property": ["HSE06 single point with band energies (12 atoms, 25 k-points, bands at 5 k-points): 17 s on 16 vCPUs (Intel Xeon).", "r²SCAN single point, 2 runs (12 atoms): 9 s (32 k-points) and 15 s (108 k-points) on 4 vCPUs (Intel Xeon).", "r²SCAN single point with band energies, 2 runs (12 atoms, 32 k-points): 10 s (bands at 66 k-points) and 13 s (bands at 51 k-points) on 16 vCPUs (Intel Xeon).", "r²SCAN single point with band energies (12 atoms, 32 k-points, bands at 45 k-points): 20 s on 4 vCPUs (Intel Xeon).", "r²SCAN+SOC single point with band energies (12 atoms, 32 k-points, with a search for the band edges over many further k-points): 10 s on 16 vCPUs (Intel Xeon).", "Together these used 16 vCPU-minutes.", "Of these, the runs added for a study of the band edges with spin–orbit coupling (methods run: r²SCAN, r²SCAN+SOC) used 12 vCPU-minutes.", "A calculation may also rest on runs that weren't added for it."]}}